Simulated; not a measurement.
{"formula": "Co3PdTe8", "space_group": "C2/m", "property": "one free layer's structure and bands, and the energy to peel it off the crystal", "method": {"name": "r²SCAN+rVV10", "program": "dft", "known_error": "In our tests its exfoliation energies lay within the wide scatter of measurements for three crystals and 35% under the one measurement for a fourth, and of gapless layers only graphene has been compared, whose work function it put 0.3 eV too low."}, "notes": ["Energies are for each Å² that the layer has in the crystal.", "The layer's values leave out spin–orbit coupling.", "The shortest contact between the crystal's layers is Te–Te.", "The layer was relaxed with about 14 Å of vacuum between its images, keeping its symmetry, and wasn't tested for distortions or unstable vibrations. Its cell is converged to about 0.3% by its stress, with any steps made between relaxations in fixed cells.", "The space group and the ground state are the bulk crystal's, as are the sizes of the errors in the later notes, though their warnings about the method hold for the layer too."], "caution": "Some of these results are doubtful; see the notes after them.", "values": {"exfoliation_energy_meV_per_Å2": 37.6, "exfoliation_energy_meV_per_atom": 159, "exfoliation_energy_from_a_better_stacking_meV_per_Å2": 37.9, "layer_band_gap_eV": 0.0, "layer_states_at_fermi_level_per_eV_per_atom": 0.54, "layer_work_function_eV": 5.18, "layer_magnetic_order": "none", "layer_thickness_between_outermost_nuclei_Å": 2.96, "layer_strain_when_freed_percent": -4.7, "layer_spacing_in_the_crystal_Å": 5.45, "shortest_contact_between_layers_Å": 3.4}, "structure": {"free_layer": {"layer_group_in_its_standard_setting": "p-3m1", "cell": {"a": 7.307, "b": 7.307, "gamma": 120.0}, "columns": ["element", "x", "y", "height_Å"], "atoms": [["Co", 0.0, 0.5, 0.0], ["Co", 0.5, 0.0, 0.0], ["Co", 0.5, 0.5, 0.0], ["Pd", 0.0, 0.0, 0.0], ["Te", 0.3518, 0.1759, -1.482], ["Te", 0.8241, 0.1759, -1.482], ["Te", 0.8241, 0.6482, -1.482], ["Te", 0.3333, 0.6667, -1.446], ["Te", 0.6667, 0.3333, 1.446], ["Te", 0.1759, 0.3518, 1.482], ["Te", 0.1759, 0.8241, 1.482], ["Te", 0.6482, 0.8241, 1.482]], "relaxed_in": "r²SCAN+rVV10"}, "bulk_crystal": {"cell": {"a": 10.891, "b": 7.664, "c": 8.554, "beta": 129.07}, "sites": [["Co", "2a", 0, 0, 0], ["Co", "4f", 0.25, 0.25, 0.5], ["Pd", "2b", 0, 0.5, 0], ["Te", "4i", 0.0483, 0, 0.3355], ["Te", "4i", 0.446, 0, 0.6484], ["Te", "8j", 0.2082, 0.2386, 0.1726]], "relaxed_in": "r²SCAN+rVV10", "starting_structure": "a calculated one from the Alexandria database"}}, "ground_state": {"method": "r²SCAN+rVV10", "program": "dft", "energy_above_hull_meV_per_atom": 16, "magnetic_order": "none"}, "notes_on_the_results": {"notes": ["By an estimate from runs of rigid layers, the crystal would gain 0.3 meV/Å² by sliding its layers to another stacking."]}, "run_times": {"this_property": ["r²SCAN+rVV10 single point, 14 runs (12 atoms): from 16 s (64 k-points, cell with vacuum) to 78 s (768 k-points) on 16 vCPUs (AMD EPYC), summing to 11 min.", "r²SCAN+rVV10 single point (12 atoms, 64 k-points, cell with vacuum): 22 s on 4 vCPUs (AMD EPYC).", "r²SCAN+rVV10 relaxation in a fixed cell, 6 runs (12 atoms, 64 k-points, cell with vacuum): from 12 s (4 steps) to 16 s (5 steps) on 16 vCPUs (AMD EPYC), summing to 83 s.", "r²SCAN+rVV10 single point with band energies (12 atoms, 64 k-points, bands at 54 k-points, cell with vacuum): 22 s on 16 vCPUs (AMD EPYC).", "Together these used 3.5 vCPU-hours."]}}